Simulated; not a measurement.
{"formula": "Nd3RuO7", "space_group": "Amm2", "property": "orbital make-up of the electronic states", "method": {"name": "r²SCAN, with Löwdin's projections of the states", "program": "our DFT code", "known_error": "In our tests on 61 crystals, our DFT code and VASP agreed within 0.05 eV on a centre and 1 point on a share nine times in ten, but another choice of orbitals often changes a share by 10 to 60% of itself, and typically moves a centre by 0.1 eV, or by 0.3 for an early metal's d and 0.7 for a metal's p."}, "notes": ["Our DFT code projects the states on free atoms' orbitals, made orthogonal by Löwdin's method, and our own script averages over energy, so counts and shares are approximate.", "A shell's centre is the mean energy of the middle 80% of its filled states, over all its element's atoms, and its marks are the means around their 10% and 90% points. Its count includes its share of the bonds, so a formally empty shell has one too.", "What a shell has below the lowest energy that is counted, as in the 2s bands of N, O and F, is left out, so its count can be short.", "Energies are from the valence-band top, and states are counted down to −12 eV. A shell may have gaps between its marks, so its centre is a mean and needn't be a level. Weight in a distant band can pull a mark far out, and the centre too.", "The shares of the highest filled and the lowest empty state are means over any states that are degenerate with them. Those within 0.3 eV can differ, since a flatter band nearby can outweigh that state.", "The rest of the states lies in shells that aren't named, such as most elements' outer s, or in no orbital, as between the atoms. Most metals' empty p shells aren't projected on, so their neighbours' counts and shares take in part of that weight.", "The d shell of Nd is wide enough to take in part of the neighbours' states, so its weight in the filled states can be too high.", "The remaining notes are on the crystal's structure and ground state.", "Nd is calculated as trivalent, with its 4f electrons held in the core, so their moment and levels are left out. Its PAW file is pslibrary's, regenerated with an added f projector that was set by agreement with VASP.", "r²SCAN can choose the wrong magnetic order, or give one to a crystal that really has none."], "caution": "The crystal's structure or ground state is in some doubt; see the notes after the results.", "structure": {"cell": {"a": 7.514, "b": 10.922, "c": 7.504}, "sites": [["Nd", "4c", 0.2475, 0, 0], ["Nd", "4d", 0, 0.2184, 0.3386], ["Nd", "4e", 0.5, 0.2252, 0.7234], ["Ru", "4c", 0.2515, 0, 0.5347], ["O", "2a", 0, 0, 0.4583], ["O", "2b", 0.5, 0, 0.6216], ["O", "4d", 0, 0.1331, 0.0582], ["O", "4e", 0.5, 0.1308, 0.0027], ["O", "8f", 0.2111, 0.1248, 0.7229], ["O", "8f", 0.2934, 0.127, 0.3628]], "relaxed_in": "r²SCAN", "starting_structure": "a calculated one from the Materials Project"}, "values": {"filled_shells": {"Nd 5d": {"electrons_per_atom": 1.2, "centre_eV": -2.63, "lower_mark_eV": -4.6, "upper_mark_eV": -1.2}, "Ru 4d": {"electrons_per_atom": 5.5, "centre_eV": -4.03, "lower_mark_eV": -6.0, "upper_mark_eV": -0.3}, "O 2p": {"electrons_per_atom": 4.9, "centre_eV": -2.29, "lower_mark_eV": -4.8, "upper_mark_eV": -0.8}}, "shares_within_0.3_eV_of_the_valence_band_top_percent": {"O 2p": 58, "Ru 4d": 35, "Nd 5d": 3, "the rest": 3}, "shares_within_0.3_eV_of_the_conduction_band_bottom_percent": {"Ru 4d": 62, "O 2p": 30, "Nd 5d": 5, "the rest": 3}, "shares_of_the_highest_filled_state_percent": {"O 2p": 59, "Ru 4d": 35, "Nd 5d": 3, "the rest": 3}, "shares_of_the_lowest_empty_state_percent": {"Ru 4d": 65, "O 2p": 22, "Nd 5d": 7, "the rest": 6}}, "ground_state": {"method": "r²SCAN", "program": "our DFT code", "energy_above_hull_meV_per_atom": 0, "magnetic_order_without_4f_moments": "antiferromagnetic"}, "notes_on_the_results": {"notes": ["The remaining notes are on the crystal's structure and ground state.", "The crystal's relaxation began in space group Cmcm with 22 atoms in the primitive cell, and didn't keep that symmetry.", "The pattern of the opposed spins is in doubt, since the order that was lowest in rougher runs seems to lack a change of structure by which the ground state gained.", "Without a U, the gap in r²SCAN of a compound with moments on an open d shell can be several times too narrow.", "The ground state leaves out spin–orbit coupling, which is strong on Ru, and can change or remove the moments, and with them the order and any gap."]}, "run_times": {"this_property": ["Our DFT code, r²SCAN single point with density of states (44 atoms, 36 k-points, 324-point k-mesh for the density of states, spin-polarised): 23 min on 16 vCPUs (AMD EPYC)."]}}